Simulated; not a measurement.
{"formula": "BN", "space_group": "F-43m", "property": "the optical frequencies, with the atoms that move in each", "method": {"name": "lattice dynamics at Γ, starting from the crystal as relaxed in vdW-DF-cx", "program": "VASP 6.6.1", "run_in": "vdW-DF-cx", "as_run": ["VASP calculated the vibrations at Γ from displacements in vdW-DF-cx, for the relaxed crystal."], "in_general": "The harmonic frequencies at the zone centre of the primitive cell are calculated in the ground state's own method and magnetic order, for a metal or an insulator. They leave out the longitudinal shift, anharmonicity and the rest of the zone, so they can't show that a crystal is stable. Against 15 or more crystals' measurements, r²SCAN's and HSE06's highest frequency was typically 2 or 3% off, more if soft. Our DFT code gives the force constants, or VASP the forces on displaced atoms, from which our own scripts take them. The scripts impose the crystal's symmetry and the acoustic sum rule, and find the modes."}, "notes": ["VASP calculated the vibrations at Γ from displacements in vdW-DF-cx, for the relaxed crystal."], "structure": {"cell": {"a": 3.62}, "sites": [["B", "4a", 0, 0, 0], ["N", "4c", 0.25, 0.25, 0.25]], "relaxed_in": "vdW-DF-cx", "starting_structure": "a measured one from the Crystallography Open Database"}, "values": {"lowest_optical_vibration_at_Γ_in_cm⁻¹": 1034, "highest_vibration_at_Γ_without_the_longitudinal_shift_in_cm⁻¹": 1034}, "notes_on_the_results": {"notes": ["Optical vibrations at Γ in cm⁻¹: 1034 (×3). Its kinetic energy is 56% B and 44% N. In a polar crystal these are the transverse frequencies.", "Each element's frequency in cm⁻¹, if one of its atoms moved in every primitive cell, all in step, with the other atoms held, as a root mean square over sites and directions: B 777 and N 682. That leaves out the forces between an atom and its own copies, the nearest 2.6 Å away, so an atom that moved alone could be far faster. The root mean square of all the frequencies at Γ, with the three acoustic ones as zero, is 731 cm⁻¹."]}, "run_times": {"this_calculation": ["VASP, vdW-DF-cx forces in one displaced cell for Γ phonons, 2 runs (2 atoms, 9×9×9 k-mesh): 12 to 14 s each on 16 vCPUs."]}}